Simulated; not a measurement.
{"formula": "MgRh2ZnGa2", "space_group": "P-3m1", "property": "optical response and colour of a metal", "method": {"name": "r²SCAN", "program": "dft", "known_error": "In our tests on 21 metals, its reflectance near 633 nm missed the measured one by 4 percentage points in the median, but by 19 to 28 in copper, TiN and AuAl₂, and in an earlier test by 38 in VN."}, "notes": ["The spectrum is that of independent particles, without local fields or spin–orbit coupling. The free electrons' damping isn't calculated, but taken as 0.1 eV. The transitions between bands are smeared by 0.1 eV, and their lifetimes, which would smooth peaks and dips, are left out.", "A reflectance is a flat surface's at normal incidence, and the colour is that of its mirror reflection in daylight. They and ε are means over polarisations. The film is free-standing and has that mean ε, and the sunlight is AM1.5G. The sphere is far smaller than the wavelength, and a value for a range is a mean over photon energy.", "The lowest plasmon is taken as the first energy at which ε₁ rises through zero with an ε₂ under 2, or under 5 if that zero is sharp. The strongest peak of energy loss can lie far higher. Over 8 eV ε₁ often grazes zero, so the plasmon can be many eV wide, and another zero could have counted. Its energy hasn't been tested against measurement."], "values": {"unscreened_plasma_energy_of_free_electrons_eV": 6.27, "least_unscreened_plasma_energy_over_polarisations_eV": 5.65, "polarisation_of_plasmon_and_onset": "across c", "lowest_plasmon_eV": 17.43, "interband_onset_eV": null, "reflectance_percent": {"450 nm": 43, "550 nm": 49, "633 nm": 48, "650 nm": 49}, "permittivity_at_633_nm": {"ε1": -1.5, "ε2": 11}, "interband_ε2": {"0.5 eV": 47, "0.75 eV": 31, "1 eV": 20, "1.25 eV": 13, "1.5 eV": 9.6, "2 eV": 11, "3 eV": 9.4, "5 eV": 9.9}, "plasmonic_quality_−ε1/ε2_at_633_nm": 0.13, "colour_CIELAB": {"L*": 75, "a*": -3, "b*": 5, "C*": 6}, "sunlight_absorbed_by_an_opaque_piece_percent": 38, "daylight_through_a_10_nm_film_percent": 35, "width_of_hyperbolic_range_eV": 0.0, "absorption_of_a_small_sphere_in_water_um2_per_um3": {"400 to 700 nm": 23, "700 to 1350 nm": 6.8}, "mean_interband_ε2_from_800_to_2500_nm": 22}, "structure": {"cell": {"a": 4.317, "c": 5.339}, "sites": [["Mg", "1a", 0, 0, 0], ["Rh", "2d", "1/3", "2/3", 0.3023], ["Zn", "1b", 0, 0, 0.5], ["Ga", "2d", "1/3", "2/3", 0.7895]], "relaxed_in": "r²SCAN", "starting_structure": "a calculated one from the Alexandria database"}, "ground_state": {"method": "r²SCAN", "program": "dft", "energy_above_hull_meV_per_atom": 101, "magnetic_order": "none"}, "notes_on_the_results": {"notes": ["The free electrons' plasma energy is 6.27 eV (6.6 across c and 5.6 along c). The plasmon is given for light polarised across c, where the crystal conducts best. That polarisation's ε₁ first rises through zero at 3.08 eV, but with an ε₂ of 8.2 that is too damped to count as a plasmon. The lowest zero that is sharp, or has little loss, is the plasmon at 17.43 eV.", "Up to 8 eV, the mean ε₂ of the transitions between bands has local peaks of 13 at 2.2 eV and 11 at 5.3 eV. For light polarised across c, the ε₂ of the transitions between bands is already over 1 at 0.3 eV, the lowest energy that is looked at, so no onset is given. A clear window, in which it stays under 1 just above the plasmon, is looked for only where the plasmon lies under 5 eV.", "At 633 nm, by axis, ε is −2.6 + 10i across c and 0.69 + 13i along c. Depending on the polarisation, it reflects 49% across c and 46% along c, a contrast of 3 points.", "Between 0.5 and 5 eV, a small sphere of it in water absorbs with its most prominent peak at 3.39 eV, where its cross-section for each volume is 35 μm² per μm³ and ε is 1.0 + 7.1i for the polarisation that absorbs most. The sphere's plasmon needs ε₁ near −3.5 and a small ε₂.", "From 1.91 eV to 2.39 eV, ε₁ is negative for one polarisation and positive for another, and that is the widest of several such stretches. But to count as hyperbolic it has to be larger in size than ε₂ in both, and no such range is 0.05 eV wide. Within that stretch it comes nearest at 2.20 eV, where ε is −2.2 + 12i across c and 2.9 + 15i along c."]}, "run_times": {"this_property": ["r²SCAN single point with independent-particle optics (6 atoms, 800 k-points, 80 bands, k·p interpolation between the k-points): 33 s on 4 vCPUs (AMD EPYC)."]}}